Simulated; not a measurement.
{"property": "capture of carriers at a defect's level", "host": "anatase TiO₂", "formula": "TiO2", "space_group": "I4_1/amd", "defect": "N on a site of O", "symbol": "N_O", "level": "(+6/+5)", "method": "Every value is calculated by DFT, and not measured, in our plane-wave PAW DFT code. Each is under its method's name: the screened hybrid HSE06; DD-r²SCAN, which is r²SCAN with a share of 1/ε∞ = 0.166 of unscreened exact exchange; the middle-range hybrid HISS; or plain r²SCAN, whose gap is too narrow. The cell has 162 sites, on r²SCAN's lattice, with one mean-value k-point and smooth cutoffs centred on 510 eV (HSE06 and HISS) and 540 eV (DD-r²SCAN and r²SCAN). Each charge's start came from a search of many sites, shapes and spins in r²SCAN and HSE06, on an earlier build. HSE06 relaxed those starts. To find two states that a downhill path joins, one charge's structure is then given the other charge and relaxed. Each method relaxed both states at those spins, and followed each along the line through the minima, with closed shells kept unpolarised. Lower electronic states were searched for at both minima's structures, and not at the other points. The points take a looser SCF tolerance than the default, which moved a test's energy by under 0.2 meV. Where the carrier leaves its orbital on the defect, the difference of the two curves is extended as a straight line. Levels have Kumagai and Oba's correction (Phys. Rev. B 89, 195205), and count from that method's own band edges. The ions beyond the cell are added, as a second vibration that a point charge displaces, to the relaxation energies, Huang–Rhys factors, light, barriers and cross-sections. Cross-sections follow Alkauskas, Yan and Van de Walle (Phys. Rev. B 90, 075202), on each method's anharmonic curves. All take HSE06's electron–phonon coupling with the bands within 26 meV of the edge, uncorrected for the cell's charge, and a point charge's Sommerfeld factor at HSE06's harmonic mean mass. That analysis is by our own code. There is no spin–orbit coupling, dispersion term, vibrational entropy or narrowing of the gap by vibrations.", "lab_check": {"result": "This kind missed most of the marks that were set before it was compared with measurements. Only its levels passed. The figures are HSE06's, mostly for Si, Ge and GaN, and no gate oxide or silicon nitride was checked.", "levels": "Passed in HSE06 and DD-r²SCAN, and missed in the other two. 55 of 57 were found, and missed by 0.13 eV on average (10% of the gap), and by up to 0.67. DD-r²SCAN's missed by 0.13, HISS's by 0.18 and r²SCAN's by 0.28. Differences within a host missed by 0.14 eV, which is 90% of their mean size, though those over 0.2 eV had the right sign in 93% of pairs. The only three in oxides (Ga₂O₃ and ZnO) were all about 0.4 eV too shallow (34 to 71% of their depth). HSE06's gaps of GaN and AlN are 8% too narrow, and the other hybrids' 5 to 16% too wide. Oxides' gaps may be further off.", "relaxation_energies": "Missed. 20 were too large by 0.17 eV on average (53% of the measured mean), as an offset and not a factor, and the other hybrids' were larger still. In GaN about 0.07 eV of that comes from how the measured ones are defined. Changes within a host were good to 28%, and those over 0.1 eV had the right sign in 96% of pairs. Ten phonon energies were 37% too low, largely as they leave out the ions beyond the cell.", "light": "Missed. All 16 energies were too low, by 0.45 eV on average (17%; DD-r²SCAN's missed by 12% and HISS's by 11%) and by up to 1.3 in ZnO, though changes over 0.2 eV within a host all had the right sign. Ten widths in GaN were within 11% on average, but their order was unreliable.", "cross_sections": "Missed badly. 30 of 44 got a value. The 16 that release under three times their relaxation energy were off by a median factor of 10, and by up to 10⁵. The other 14 were off by a median factor of about 6,000, and by up to 10¹⁰ or more, nearly all too low, as were all 7 at attractive centres.", "barriers": "Missed. The cross-sections' own had a value for only 11, which missed by 0.02 eV on average, or as much as their size. Of the 16 classical barriers on the curves, 8 were under 0.1 eV, and the rest were 0.12 to 2.3 eV. So a high barrier or a small cross-section here doesn't show that the real capture is slow."}, "known_error": "A random sample, of 69 levels of 25 defects, was repeated in HSE06 in a cell about twice as large, at one k-point. In gaps over 2 eV the levels moved by 0.3% of the gap on average, the relaxation energies by 1.5% of their mean and the barriers by 5% of theirs. In narrower gaps those were 1.3%, 7% and 27%, the last mostly in a few cases. Cross-sections typically moved under twofold, but at worst by over 10⁵ (in Ge). By the later, fuller set of those repeats, about one in nine distances between the minima, and one in seven Huang–Rhys factors, moved by 10% or more. Searching 26 crossings in all coordinates changed their barriers by about 20% of their mean, and lowered 5 by over 0.1 eV. In a small cell, VASP's HSE06 repeated 172 sums of the two relaxation energies to 0.3% of their mean in the wider gaps, and to 0.5% in the narrower. In one more it ended in another electronic state, and was 55% higher. A barrier that rests on an extended curve is rough. Searching 61 defects again, with three times the random moves, found a lower state at 7 of their 183 stable charges (4%).", "definitions": "Q is the mass-weighted distance along the straight line from the higher charge's minimum (x = 0) to the lower's (x = 1). A charge's relaxation energy is its energy at the other's structure above its own minimum. Its phonon energy is from the cell's curvature along Q about that minimum, and its Huang–Rhys factor counts the phonons in its relaxation. A barrier on the curves is the least classical energy at which the two states meet, with the carrier at its band's edge. Tunnelling or a crossing off the line can make a real activation energy far lower, and a repulsive centre's field adds to it. Marcus's is (released − λ)²/4λ, for the mean relaxation energy λ, where the two are within twofold. A capture is inverted if it releases more than the final charge's relaxation energy. Light's energies are vertical ones, between the level and that band's edge. They're given where they lie in the gap and both charges keep the carrier on the defect, and don't show that it glows. A width is at half height, for a Gaussian. It takes one vibration along the line for all those in the cell, and so is narrower than they would give wherever soft and stiff ones both take part. A cross-section is for direct capture by many phonons alone, into one final structure, and is the coefficient over √(3kT/m), with the density-of-states mass. It leaves out capture through excited or hydrogen-like states, other vibrations, Auger capture and light, so a real one can be far larger. The carrier is taken to be in its band, though many oxides trap holes by themselves. A host's atom between the sites, with an empty site beside it, has sometimes just swung aside by about 1 Å, with its bonds whole. A small v is a vacancy.", "notes_with_values_in_HSE06_unless_they_name_another_method": ["In this host HSE06 traps a hole with no defect, about 0.51 eV from its band's edge. So a defect binds one only by as much as its level is deeper than that.", "Some of these results are doubtful; see the notes after them."], "band_gap_eV": {"HSE06": 3.68, "DD-r²SCAN": 3.97, "HISS": 4.47, "r²SCAN": 2.52}, "level_above_valence_band_eV": {"HSE06": 1.74, "DD-r²SCAN": 1.83, "HISS": 2.29, "r²SCAN": 0.88}, "distance_between_the_minima_u½Å": {"HSE06": 3.49, "DD-r²SCAN": 3.01, "HISS": 4.11, "r²SCAN": 2.22}, "longest_move_of_an_atom_Å": {"HSE06": 0.37, "DD-r²SCAN": 0.28, "HISS": 0.52, "r²SCAN": 0.25}, "part_of_each_relaxation_energy_from_ions_beyond_the_cell_eV": 0.24, "states": [{"charge": 6, "net_spin_μB": 1, "structure_in_HSE06": "One N lies between the sites, with 3 O at 1.29 to 1.32 Å and 1 Ti at 2.70 Å. A 3-fold site of O is empty, 2.21 Å from the N. Of the host's other atoms, these have drawn apart: Ti–O from 1.93 to 2.61 Å and Ti–O from 1.93 to 2.86 Å.", "relaxation_is_a_rough_one_from_an_extended_curve_in": "r²SCAN", "relaxation_energy_eV": {"HSE06": 1.67, "DD-r²SCAN": 1.66, "HISS": 1.87, "r²SCAN": 1.41}, "phonon_energy_meV": {"HSE06": 30, "DD-r²SCAN": 35, "HISS": 28, "r²SCAN": 45}, "Huang_Rhys_factor": {"HSE06": 49.0, "DD-r²SCAN": 43.0, "HISS": 61.0, "r²SCAN": 29.0}}, {"charge": 5, "net_spin_μB": 0, "structure_in_HSE06": "One N lies between the sites, with 3 O at 1.39 to 1.41 Å. A 3-fold site of O is empty, 2.03 Å from the N.", "relaxation_energy_eV": {"HSE06": 1.84, "DD-r²SCAN": 1.86, "HISS": 2.01, "r²SCAN": 1.6}, "phonon_energy_meV": {"HSE06": 37, "DD-r²SCAN": 43, "HISS": 35, "r²SCAN": 53}, "Huang_Rhys_factor": {"HSE06": 45.0, "DD-r²SCAN": 40.0, "HISS": 54.0, "r²SCAN": 28.0}}], "electron_capture": {"reaction": "N_O(+6) + e⁻ → N_O(+5)", "centre": "attractive", "energy_released_eV": {"HSE06": 1.93, "DD-r²SCAN": 2.14, "HISS": 2.17, "r²SCAN": 1.65}, "barrier_rests_on_an_extended_curve_in": "HSE06 and DD-r²SCAN", "barrier_on_the_curves_eV": {"HSE06": 0.0, "DD-r²SCAN": 0.01, "HISS": 0.0, "r²SCAN": 0.0}, "Marcus's_barrier_eV": {"HSE06": 0.0, "DD-r²SCAN": 0.02, "HISS": 0.01, "r²SCAN": 0.0}, "emitted_light_eV": {"HSE06": 0.1, "DD-r²SCAN": 0.28, "HISS": 0.16}, "absorbed_light_that_frees_the_carrier_eV": {"HSE06": 3.6, "DD-r²SCAN": 3.8, "HISS": 4.05}, "doubts_on_the_cross_section": "The coupling along the line is very weak, as it is where symmetry forbids it, so other vibrations, or a band just past the edge, may carry the capture. An attractive centre often captures much faster through its hydrogen-like states.", "direct_multiphonon_cross_section_at_300_K_cm²": {"HSE06": 4.6e-15, "DD-r²SCAN": 2.6e-15, "HISS": 6.1e-15}, "its_range_among_the_hybrids_in_decades": 0.4, "in_HSE06": {"coupling_eV_per_u½Å": 0.0037, "coupling_taken_at": "N_O(+5)", "Sommerfeld_factor_at_300_K": 16.0, "coefficient_at_300_K_cm³_per_s": 5.7e-08, "cross_section_cm²": {"150 K": 1e-14, "450 K": 2.7e-15}, "its_activation_energy_near_300_K_eV": -0.03}}, "hole_capture": {"reaction": "N_O(+5) + h⁺ → N_O(+6)", "centre": "repulsive", "energy_released_eV": {"HSE06": 1.74, "DD-r²SCAN": 1.83, "HISS": 2.29, "r²SCAN": 0.88}, "barrier_rests_on_an_extended_curve_in": "DD-r²SCAN and r²SCAN", "barrier_on_the_curves_eV": {"HSE06": 0.0, "DD-r²SCAN": 0.01, "HISS": 0.03, "r²SCAN": 0.06}, "Marcus's_barrier_eV": {"HSE06": 0.0, "DD-r²SCAN": 0.0, "HISS": 0.02, "r²SCAN": 0.07}, "emitted_light_eV": {"HSE06": 0.07, "DD-r²SCAN": 0.17, "HISS": 0.42}, "absorbed_light_that_frees_the_carrier_eV": {"HSE06": 3.58, "DD-r²SCAN": 3.69, "HISS": 4.3, "r²SCAN": 2.48}, "direct_multiphonon_cross_section_at_300_K_cm²": {"HSE06": 1.2e-18, "DD-r²SCAN": 8.1e-19, "HISS": 7.1e-19}, "its_range_among_the_hybrids_in_decades": 0.2, "in_HSE06": {"coupling_eV_per_u½Å": 0.014, "coupling_taken_at": "N_O(+6)", "Sommerfeld_factor_at_300_K": 0.00021, "coefficient_at_300_K_cm³_per_s": 1.2e-11, "cross_section_cm²": {"150 K": 1e-19, "450 K": 3.5e-18}, "its_activation_energy_near_300_K_eV": 0.08}}, "agreement_between_methods": {"the_level_lies": {"in the gap's lower half": "HSE06, DD-r²SCAN and r²SCAN", "in the gap's upper half": "HISS"}, "the_lower_barrier_on_the_curves_is": {"neither, within 0.05 eV or both too high": "HSE06, DD-r²SCAN and HISS", "the electron's": "r²SCAN"}, "the_electron's_capture_is": {"inverted": "HSE06, DD-r²SCAN, HISS and r²SCAN"}, "the_hole's_capture_is": {"inverted": "HSE06, DD-r²SCAN and HISS", "not inverted": "r²SCAN"}, "range_of_λ_among_the_hybrids_as_percent_of_its_mean": 10}, "atoms_in_HSE06": {"orbital_that_takes_the_carrier": "By Löwdin's projections at x = 0.5 and one k-point, which can make like atoms differ, it has 41% on N1 (mostly p), 14% on O1 (mostly p), 13% on O2 (mostly p) and 11% on O3 (mostly p), and 1% on the half of the atoms that is furthest from the defect.", "bonds_and_near_distances_that_change_most_Å_from_+6_to_+5": ["Ti8–O4 2.855 → 2.353", "Ti7–O5 2.168 → 2.417", "Ti6–O1 2.505 → 2.293", "Ti4–O1 2.614 → 2.423", "Ti5–O3 2.444 → 2.316", "O6–Ti9 2.188 → 2.061"], "columns": "atom | place at x = 0, in Å from the defect's middle | move to x = 1, in Å | moments at x = 0 and 1, in μB | Bader charges likewise", "nearest_atoms": ["N1 | -1.10 0.03 -0.14 | 0.17 -0.06 0.17 | 0.43 0.00 | 0.76 0.51", "O1 | -0.53 -1.05 -0.55 | -0.07 -0.14 -0.12 | 0.17 0.00 | -0.75 -0.88", "O2 | -0.71 1.22 -0.54 | 0.10 -0.08 -0.11 | 0.15 0.00 | -0.77 -0.89", "O3 | -2.42 -0.04 -0.11 | 0.08 0.01 0.12 | 0.14 0.00 | -0.77 -0.88", "O4 | 1.16 1.29 1.30 | -0.05 0.33 0.17 | 0.00 0.00 | -1.17 -1.21", "Ti1 | 1.26 2.09 -0.32 | -0.05 0.00 -0.01 | 0.00 0.00 | 2.38 2.38", "Ti2 | 1.28 -2.17 -0.33 | -0.06 0.02 0.00 | 0.00 0.00 | 2.37 2.38", "Ti3 | 1.14 -0.17 2.36 | -0.06 0.16 -0.02 | 0.00 0.00 | 2.41 2.42", "O5 | 1.13 -1.82 1.54 | -0.02 0.19 -0.09 | 0.00 0.00 | -1.23 -1.21", "Ti4 | -2.91 -2.10 -0.28 | 0.07 0.07 -0.01 | 0.00 0.00 | 2.38 2.40", "Ti5 | -2.70 -0.03 2.31 | 0.00 0.00 -0.02 | 0.01 0.00 | 2.43 2.44", "O6 | -2.54 -1.99 -2.13 | -0.06 0.00 -0.06 | 0.01 0.00 | -1.22 -1.22", "Ti6 | -0.79 -1.93 -2.88 | 0.00 0.03 0.04 | 0.01 0.00 | 2.43 2.44", "Ti7 | 1.10 -3.90 2.15 | -0.01 -0.04 0.01 | 0.00 0.00 | 2.45 2.43", "Ti8 | 1.10 4.00 2.20 | 0.00 -0.13 -0.04 | 0.00 0.00 | 2.42 2.44", "Ti9 | -4.65 -1.92 -2.72 | 0.06 -0.01 0.00 | 0.00 0.00 | 2.45 2.46"]}, "curves_in_HSE06": {"columns": "x | Q in u½Å | the cell's energy in eV above its own minimum, of N_O(+6) | of N_O(+5). Brackets mark a point that the curve leaves out, as one charge's electrons are changing their state there or before it, and a dash one that wasn't obtained.", "points": ["-1.49 | -5.18 | 2.652 | –", "-1.09 | -3.79 | 1.401 | –", "-0.69 | -2.40 | 0.581 | (3.130)", "-0.32 | -1.10 | 0.129 | (2.394)", "0.00 | 0.00 | 0.000 | 1.595", "0.25 | 0.87 | 0.086 | 0.974", "0.50 | 1.74 | 0.353 | 0.463", "0.75 | 2.62 | 0.804 | 0.122", "1.00 | 3.49 | 1.427 | 0.000", "1.27 | 4.43 | (2.205) | 0.157", "1.53 | 5.32 | – | 0.615", "1.78 | 6.21 | – | 1.421", "2.03 | 7.10 | – | 2.635"]}, "host_crystal": {"primitive_cell_Å": ["-3.7775 0.0000 0.0000", "0.0000 -3.7775 0.0000", "1.8888 1.8888 4.7904"], "supercell_matrix": [[2, -1, 2], [1, -2, -2], [4, 1, 1]], "nearest_image_Å": 12.8, "means_over_directions_in_r²SCAN": {"optical_permittivity": 6.02, "static_permittivity": 47.8, "mean_longitudinal_optical_phonon_meV": 100}, "masses_of_one_band_and_valley_in_HSE06": {"electron": {"density_of_states": 0.86, "harmonic_mean": 0.61}, "hole": {"density_of_states": 1.5, "harmonic_mean": 1.4}}}, "notes_on_the_results": {"notes_with_values_in_HSE06_unless_they_name_another_method": ["In N_O(+6), N has left its site.", "N_O(+6) is never the lowest charge (a negative U), by at least 0.48 eV: +7 and +5 are equal at 1.48 eV from the valence band's edge.", "This N_O(+5) lies 0.75 eV above the lowest that was found at that charge, and so is metastable. The level between the two charges' lowest states is at 1.00 eV from the valence band's edge.", "In N_O(+5), N has left its site.", "In HSE06, DD-r²SCAN, HISS and r²SCAN the charge correction of N_O(+6) is large or fits poorly, so the level is less sure.", "In HSE06, DD-r²SCAN and HISS the charge correction of N_O(+5) is large or fits poorly, so the level is less sure.", "In r²SCAN an atom ended over 0.25 Å from its start, so the values are for another structure than HSE06's."]}, "run_times": ["HSE06 relaxation and search for lower electronic states in our DFT code, 4 runs (162 atoms): 26 to 42 s each on one H100.", "HSE06 in our DFT code: both charges' relaxations, the points of both curves, and the searches for lower electronic states (162 atoms): 173 s on one H100.", "HSE06 relaxation of the perfect supercell, and band edges in the primitive cell, in our DFT code (162 atoms): 15 s on one H100.", "HSE06 electron–phonon couplings with the band edges in our DFT code (162 atoms): 172 s on one H100.", "DD-r²SCAN in our DFT code: both charges' relaxations, the points of both curves, and the searches for lower electronic states (162 atoms): 224 s on one H100.", "DD-r²SCAN relaxation of the perfect supercell, and band edges in the primitive cell, in our DFT code (162 atoms): 18 s on one H100.", "HISS in our DFT code: both charges' relaxations, the points of both curves, and the searches for lower electronic states (162 atoms): 300 s on one H100.", "HISS relaxation of the perfect supercell, and band edges in the primitive cell, in our DFT code (162 atoms): 43 s on one H100.", "r²SCAN in our DFT code: both charges' relaxations, the points of both curves, and the searches for lower electronic states (162 atoms): 1,044 s on 32 vCPUs (Intel Xeon 6975P-C).", "r²SCAN relaxation of the perfect supercell, and band edges in the primitive cell, in our DFT code (162 atoms): 27 s on 32 vCPUs (AMD EPYC 9755)."]}